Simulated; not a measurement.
{"formula": "Ba2PtGa", "space_group": "R3m", "property": "plasma frequency and Fermi velocity", "method": {"name": "r²SCAN+rVV10", "program": "The DFT code and BoltzTraP2 26.3.1", "known_error": "In our tests on 28 metals, its plasma frequencies missed the measured ones by 13% in the median and were mostly too high, most of all in the magnets Fe and FeSn, at 1.7 and 2.6 times the measured."}, "notes": ["BoltzTraP2 interpolated the bands from 1008 irreducible k-points. The sums over the Fermi surface are at 300 K, without spin–orbit coupling. The plasma frequency is Drude's, unscreened. All electrons are taken to have one mean free path λ, which isn't calculated. Correlations that make electrons heavier are left out.", "These are the figures of the magnetic order that is given, and can change much with that order."], "caution": "The crystal's structure or ground state is in some doubt; see the notes after the results.", "values": {"plasma_frequency_eV": 2.55, "rms_fermi_velocity_1e5_m_per_s": 3.41, "resistivity_times_mean_free_path_1e-16_ohm_m2": 32.3, "lowest_plasma_frequency_eV": 1.57, "highest_plasma_frequency_eV": 2.92, "resistivity_times_mean_free_path_along_best_axis_1e-16_ohm_m2": 25.5, "resistivity_times_mean_free_path_along_worst_axis_1e-16_ohm_m2": 69.4, "spin_polarisation_of_current_percent": -33}, "structure": {"cell": {"a": 4.483, "c": 25.746}, "sites": [["Ba", "3a", 0, 0, 0], ["Ba", "3a", 0, 0, 0.1649], ["Pt", "3a", 0, 0, 0.4162], ["Ga", "3a", 0, 0, 0.749]], "relaxed_in": "r²SCAN+rVV10", "starting_structure": "a calculated one from the Alexandria database"}, "ground_state": {"method": "r²SCAN+rVV10", "program": "dft", "energy_above_hull_meV_per_atom": 28, "magnetic_order": "ferromagnetic", "kind_of_order_is_decided_in_this_method": false}, "notes_on_the_results": {"notes": ["The plasma frequency is 2.92 eV in the ab plane and 1.57 along c, with a root mean square of 2.55.", "The resistivity times λ is 25.5 × 10⁻¹⁶ Ω m² in the ab plane and 69.4 along c, with a harmonic mean of 32.3.", "The mean plasma frequency is 1.47 eV for the majority spin and 2.08 eV for the minority spin, which add in squares. In these sums the two spins have 0.32 and 0.47 states per eV and atom, with root-mean-square velocities of 3.10 and 3.61 × 10⁵ m/s. With one relaxation time, the current's spin polarisation is 33%, in favour of the minority spin.", "The remaining notes are on the crystal's structure and ground state.", "The magnetic order is undecided, since no order with opposed spins was tried. DFT often gives a metal weak moments that the real one lacks, so this one's may not be real."]}, "run_times": {"this_property": ["r²SCAN+rVV10 single point with band energies, 7 runs (4 atoms, 1,728 k-points, spin-polarised): from 33 s (bands at 66 k-points) to 63 s (bands at 438 k-points) on 16 vCPUs, summing to 5.7 min.", "BoltzTraP2, band interpolation and Boltzmann transport, 4 runs (4 atoms, 6 bands): from 6 s (66 irreducible k-points) to 11 s (1,008 irreducible k-points) on 4 vCPUs (AMD EPYC), summing to 32 s.", "Together these used 94 vCPU-minutes."]}}